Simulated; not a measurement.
{"formula": "MgV4O4(PO4)4", "space_group": "P-1", "property": "refractive index and optical absorption", "method": {"name": "r²SCAN+U by independent particles, moved to HSE06's gap, without excitons, local fields, phonons or spin–orbit coupling", "program": "dft", "known_error": "We have no test on magnets, and in our tests on 54 other crystals with direct gaps over 1.2 eV, it missed the refractive index measured below the gap by 3% on average."}, "notes": ["HSE06 can hold up moments and open a false gap in a compound that is really a metal, as many with one d electron or a mixed valence are.", "The onsets share the error of HSE06's gap. In our tests on seven magnetic oxides of Ti or V, HSE06's gap was 0.9 to 2.2 eV wider than the measured one.", "Coordinates of k are in the reciprocal axes of the conventional cell.", "The remaining notes are on the crystal's structure and ground state.", "r²SCAN+U can choose the wrong magnetic order, or give one to a crystal that really has none.", "A U can give moments to a compound with one d electron that really has none, as it does the metal SrVO₃, and VO₂, whose ions really pair."], "caution": "Some of these results are doubtful; see the notes after them.", "values": {"refractive_index_at_long_wavelengths": 2.13, "electronic_permittivity": 4.53, "refractive_index_at_589_nm": 2.26, "refractive_index_at_589_nm_by_polarisation": {"at 53° from c": 2.12, "at 11° from a": 2.25, "at 37° from c": 2.41}, "birefringence_at_long_wavelengths": 0.241, "birefringence_at_589_nm": 0.286, "abbe_number": null, "onset_of_direct_absorption_at_1_per_μm_eV": 2.6, "onset_above_band_gap_eV": 0.17, "onset_of_direct_absorption_at_10_per_μm_eV": 3.33, "direct_absorption_at_589_nm_per_μm": 0, "efficiency_of_an_ideal_solar_cell_0.5_μm_thick_by_direct_absorption_percent": 9.2}, "structure": {"cell": {"a": 5.182, "b": 7.191, "c": 10.008, "alpha": 70.08, "beta": 76.36, "gamma": 69.27}, "sites": [["Mg", "1a", 0, 0, 0], ["V", "1d", 0.5, 0, 0], ["V", "1g", 0, 0.5, 0.5], ["V", "2i", 0.4805, 0.2537, 0.2596], ["P", "2i", 0.1206, 0.9409, 0.3169], ["P", "2i", 0.1317, 0.4493, 0.8142], ["O", "2i", 0.1281, 0.7291, 0.4265], ["O", "2i", 0.1636, 0.2414, 0.9316], ["O", "2i", 0.1674, 0.4102, 0.1601], ["O", "2i", 0.1934, 0.416, 0.6657], ["O", "2i", 0.1826, 0.9214, 0.6719], ["O", "2i", 0.2144, 0.9133, 0.1648], ["O", "2i", 0.3148, 0.0282, 0.3516], ["O", "2i", 0.3377, 0.5449, 0.8351], ["O", "2i", 0.33, 0.348, 0.3982], ["O", "2i", 0.3999, 0.8692, 0.9076]], "relaxed_in": "r²SCAN+U (U = 1 eV on V)", "starting_structure": "a calculated one from the Alexandria database"}, "ground_state": {"method": "r²SCAN+U", "program": "dft", "energy_above_hull_meV_per_atom": 64, "magnetic_order": "ferromagnetic", "kind_of_order_is_decided_in_this_method": false}, "notes_on_the_results": {"notes": ["Every transition is moved up by 1.41 eV, which makes the least direct gap 2.49 eV, as in HSE06. The band gap in HSE06 is 2.44 eV, and without phonons nothing is absorbed between the two. The calculated cell is nearly 2 copies of a smaller one, whose bands it folds together, so the least direct gap here may be an indirect gap of that smaller cell.", "The transition across r²SCAN+U's least direct gap, at the zone-boundary point k = (0, 0.5, 0) in this cell's folded zone, is forbidden or nearly so: its Kane energy 2|p|²/m is under 0.01 eV. The first transition at that point whose mean Kane energy is 1 eV or more lies 1.39 eV higher.", "Some polarisation reaches 1 per μm at 2.53 eV, and at 2.98 eV all of them do, a spread of 0.45 eV. The first polarisation lies at 48° from b and the last at 43° from b, 31° apart. In between, the strongest absorption falls back to 1.2 per μm, at 2.93 eV.", "Up to 9 eV, the mean ε₂, smoothed by 0.1 eV, has a peak of 5.7 at 4.5 eV.", "The mean index rises by 0.1549 from 656 to 486 nm, for an Abbe number of 8.2, which doesn't count, since the crystal absorbs at or near those wavelengths.", "Sunlight (AM1.5G) offers 7.0 mA/cm² above the band gap of 2.44 eV, of which a film 500 nm thick on a mirror, with no reflection at its front, absorbs 4.7. With only the radiative loss of a perfect absorber with that gap, a film's efficiency would be 9.2%. That is as uncertain as the absorption near the edge.", "The shift exceeds the gap that it corrects, so the strength of the absorption near the edge is uncertain. Where that absorption is strong, the index is uncertain too, even at long wavelengths. In a magnet one shift for all transitions is crude, and those within an ion's own shell, which colour many such crystals, are missing.", "The remaining notes are on the crystal's structure and ground state.", "The magnetic order is undecided, since the lowest states are too close to rank with confidence.", "The gap depends on the order: in r²SCAN+U and on the same k-points, another state, with opposed spins and no net moment, has a gap that is 0.09 eV wider."]}, "run_times": {"this_property": ["HSE06 single point with band energies (29 atoms, 24 k-points, bands at 8 k-points, spin-polarised): 1.9 min on 16 vCPUs (AMD EPYC).", "r²SCAN+U single point with independent-particle optics (29 atoms, 144 k-points, 198 bands, k·p interpolation between the k-points, spin-polarised): 2.3 min on 16 vCPUs (AMD EPYC).", "r²SCAN+U single point with independent-particle optics (29 atoms, 144 k-points, 1 k-point for the optics, 56 empty bands, spin-polarised): 2.1 min on 16 vCPUs (AMD EPYC).", "Together these used 1.7 vCPU-hours."]}}